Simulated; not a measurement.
{"material": "amorphous C₃₂Si₂₉N₂₆H₁₃ at 2.337 g/cm³", "nominal_atomic_percent": {"C": 32.0, "H": 13.0, "N": 26.0, "Si": 29.0}, "how_its_cells_were_made": "Learned potentials (NEPs) cooled 6 melts of about 108 atoms (starting temperature 3900 to 4000 K) at 8.5 to 140 K/ps, at the stated density. Of several coolings of each, the amorphous one of lowest energy was annealed by the learned potential PET-MAD. The amorphous ones were 6 from NEP89. VASP, in r²SCAN+rVV10 without spin, then relaxed each glass's atoms at 0 K. Springs hindered gas molecules from forming while it was hot. The density is an input. So fast a quench leaves far more dangling bonds than a real film has, and the composition may really crystallise or unmix.", "cell": "Number 5 of 6. One cell's values scatter about the glass's.", "atoms_in_the_cell": {"C": 34, "H": 14, "N": 28, "Si": 31}, "structure": {"method": "A learned potential's quench, last relaxed in r²SCAN+rVV10 by our DFT code.", "cubic_cell_side_angstrom": 10.619, "positions_angstrom": {"C": [[10.29, 10.51, 1.86], [0.82, 9.91, 1.33], [0.1, 4.52, 4.22], [9.7, 5.15, 5.12], [0.34, 9.48, 8.69], [3.67, 0.51, 7.55], [7.01, 7.45, 7.79], [9.39, 0.77, 1.14], [7.94, 0.47, 1.11], [9.76, 8.62, 8.98], [1.78, 9.21, 1.01], [6.54, 4.55, 0.26], [7.11, 6.31, 8.39], [4.3, 7.76, 5.84], [5.72, 1.67, 0.35], [4.71, 1.13, 3.88], [9.04, 2.9, 10.37], [0.92, 9.69, 7.49], [7.01, 7.41, 3.77], [3.57, 0.73, 4.49], [6.11, 7.79, 0.36], [9.83, 6.23, 0.19], [0.68, 2.1, 0.29], [6.99, 1.58, 0.87], [2.8, 8.25, 0.63], [1.46, 3.04, 10.16], [7.13, 6.31, 2.94], [9.94, 1.85, 0.28], [7.58, 9.72, 1.16], [9.05, 3.77, 9.33], [6.49, 9.11, 0.5], [4.85, 0.98, 8.04], [1.37, 3.52, 8.86], [8.37, 4.62, 5.18]], "H": [[5.43, 7.65, 10.14], [0.88, 9.77, 9.59], [8.35, 9.05, 1.56], [5.11, 0.8, 0.11], [1.25, 1.61, 1.08], [5.06, 0.62, 2.98], [5.94, 9.79, 10.48], [5.22, 9.22, 8.06], [9.3, 8.87, 9.94], [3.7, 8.78, 0.27], [8.48, 0.35, 7.79], [5.45, 0.36, 8.71], [0.38, 9.38, 6.6], [9.84, 1.96, 3.56]], "N": [[3.9, 3.7, 1.37], [3.31, 8.97, 5.84], [4.41, 3.58, 9.02], [9.96, 7.28, 3.83], [5.94, 3.85, 3.62], [3.09, 5.17, 7.03], [9.83, 2.99, 6.69], [6.22, 9.47, 5.49], [4.53, 2.89, 6.08], [10.42, 5.75, 7.9], [1.28, 4.45, 1.95], [7.21, 1.82, 5.45], [6.92, 3.45, 7.72], [9.16, 7.76, 6.26], [1.95, 2.77, 5.88], [4.56, 6.14, 2.18], [2.89, 7.79, 8.19], [3.23, 4.53, 4.1], [8.76, 9.86, 4.46], [2.81, 5.52, 10.05], [8.62, 3.74, 2.4], [9.79, 5.84, 1.29], [4.04, 8.79, 3.26], [2.03, 6.87, 3.18], [8.09, 10.25, 7.19], [1.3, 6.98, 5.8], [10.46, 1.51, 4.24], [1.15, 9.46, 4.16]], "Si": [[5.33, 2.78, 7.76], [7.37, 4.65, 9.08], [2.76, 9.45, 7.45], [10.3, 10.43, 3.75], [4.45, 4.52, 2.85], [2.29, 7.15, 9.75], [5.69, 8.48, 6.88], [10.32, 6.47, 6.31], [7.74, 3.27, 0.98], [2.86, 6.87, 6.65], [2.88, 9.66, 4.27], [2.4, 4.22, 0.65], [5.44, 8.36, 4.3], [10.2, 4.45, 2.41], [8.53, 8.61, 7.6], [6.14, 6.23, 1.33], [3.17, 4.04, 5.73], [2.95, 4.48, 8.64], [5.74, 2.44, 4.68], [7.58, 4.61, 3.57], [8.67, 8.06, 4.59], [0.29, 2.81, 5.28], [10.38, 3.92, 8.09], [3.41, 7.46, 2.3], [1.74, 5.2, 3.48], [5.06, 3.39, 0.08], [7.58, 10.61, 5.56], [8.07, 3.23, 6.33], [0.91, 7.72, 4.21], [3.2, 1.58, 6.08], [10.59, 6.9, 9.22]]}}, "density": {"method": "It's an input.", "g_per_cm3": 2.34}, "pressure": {"method": "The static pressure at that density, in r²SCAN+rVV10 by our DFT code.", "known_error": "It was within 1.5 GPa of VASP's in 19 films. It depends on the quench, and isn't a prediction of a deposited film's stress.", "gpa": -5.7}, "thermal_conductivity": {"method": "Calculated by the harmonic theory of Allen and Feldman, in r²SCAN+rVV10 without spin, by our plane-wave PAW DFT code. That relaxed the cell's atoms again at its volume, to 0.003 eV/Å, and found its force constants by perturbation theory, at 500 eV and the k-point (¼, ¼, ¼). They were interpolated to 4×4×4 wavevectors. The long-ranged forces of the Born charges are left out in this cell, where the filled and empty levels at that k-point, which may be a defect's, lie within 0.5 eV, and the levels there are smeared by 0.05 eV. A mode's diffusivity sums its couplings to the others by the heat flux, and we gave that sum's delta function a Gaussian's standard deviation of 1.9 meV, which is four spacings of the lower half of the modes. The modes have Bose–Einstein statistics, and the structure is frozen at every temperature. Anharmonicity, the long free paths of sound waves, any electrons' heat and a film's interfaces are left out.", "known_error": "It failed its check, and can read far too low. For 17 films of silicon nitride, silicon and carbon at room temperature, it gave a median 0.7 of the measured value, and 0.4 to 1.0 for eight in ten. It told them apart no better than one constant does. Hydrogenated silicon came out at a third of the measured value, and a bulk diamond-like carbon at under a tenth. Three carbon films read 0.8 to 1.5 at room temperature, and 0.4 to 0.9 at 100 K.", "cautions": ["Some of these results are doubtful; see the notes after them."], "at_300_k_w_per_m_k": 1.03, "along_x_y_and_z_at_300_k_w_per_m_k": [1.17, 1.04, 0.881], "by_temperature_w_per_m_k": {"100 K": 0.404, "150 K": 0.639, "200 K": 0.814, "250 K": 0.94, "300 K": 1.03, "400 K": 1.14, "500 K": 1.21, "600 K": 1.25}, "notes_on_the_results": {"cautions": ["In this cell, halving or doubling the Gaussian changes the value at 100 K by 16%."]}}, "run_times": ["r²SCAN+rVV10 relaxation, perturbation theory and Allen–Feldman sums in our DFT code (107 atoms): 499 s on 16 vCPUs (AMD EPYC)."]}